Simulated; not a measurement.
{"series": "Guests as interstitials at the Σ11 (113)[1-10] symmetric tilt boundary of Al3Sc (L12)", "what_changes": "the guest", "about": "These values are gathered from the members' own records, and the series may have further members that aren't given here. A pair of members is compared in the methods that have both. The methods disagree on it if two put it in opposite orders, each by more than any stated margin, and it's otherwise too close to tell if one is within that margin. Signs are counted likewise. A percentage is null where the mean size is within the margin. Agreement between methods doesn't show that they're right.", "quantities": [{"quantity": "segregation energy, in eV: the guest's lowest form at the boundary less its lowest in the bulk, so negative where it's bound", "methods_and_checks": ["r²SCAN relaxations, from a learned potential's search, with the other methods as single points on those structures, scaled to their own lattices. They're at 0 K, with one guest in a small periodic cell. A guest is kept to its named sort of site, in the bulk too, though it may prefer another. In our tests on 6 cases in conducting compounds, twice the area moved the lowest segregation energy by 0.03 eV on average (3% of the mean size, and at most 0.05 eV), and the change in the work of separation by 0.02 eV on average (2% of the mean size, and at most 0.03 eV). Harder searches on other potentials found a form over 0.05 eV lower, in the bulk or at the boundary, in 1 of 20 random cases, and on the faces in 1 of 20. The wider cells were of NiAl, RuAl and TiN, the searches were in those, ZrN and TaN, and neither had a silicide or an antisite. An added guest in a conducting compound has many forms. Too few measurements could be compared to pass or fail our segregation energies in conducting compounds. Against the only one, a loosely measured free energy in NiAl, r²SCAN bound the guest too strongly, by 438% of the measured size."], "members": [{"member": "H as an interstitial", "r²SCAN": -0.81, "PBEsol": -0.67, "RPBE": -0.73}, {"member": "B as an interstitial", "r²SCAN": -1.52, "PBEsol": -1.48, "RPBE": -1.29}, {"member": "C as an interstitial", "r²SCAN": -0.43, "PBEsol": -0.41, "RPBE": -0.37}, {"member": "N as an interstitial", "r²SCAN": -0.69, "PBEsol": -0.56, "RPBE": -0.57}, {"member": "O as an interstitial", "r²SCAN": -1.13, "PBEsol": -1.04, "RPBE": -0.98}, {"member": "F as an interstitial", "r²SCAN": -1.33, "PBEsol": -1.17, "RPBE": -1.18}], "agreement": {"margin": 0.05, "all methods": {"on_each_member's_sign": {"agree": 6, "disagree": 0}, "on_each_pair's_order": {"agree": 15, "disagree": 0}}, "PBEsol against r²SCAN": {"on_each_member's_sign": {"agree": 6, "disagree": 0}, "on_each_pair's_order": {"agree": 15, "disagree": 0}, "mean_difference": 0.0967, "mean_absolute_difference_as_percent_of_the_mean_size": 9.8, "mean_absolute_difference_in_changes_between_members_as_percent_of_their_mean_size": 13.5}, "RPBE against r²SCAN": {"on_each_member's_sign": {"agree": 6, "disagree": 0}, "on_each_pair's_order": {"agree": 15, "disagree": 0}, "mean_difference": 0.132, "mean_absolute_difference_as_percent_of_the_mean_size": 13.4, "mean_absolute_difference_in_changes_between_members_as_percent_of_their_mean_size": 14.2}}}, {"quantity": "change in the ideal work of separation, in eV for each guest, when the boundary is parted into two free faces, with the guest in its lowest form on or just under either face", "methods_and_checks": ["r²SCAN relaxations, from a learned potential's search, with the other methods as single points on those structures, scaled to their own lattices. They're at 0 K, with one guest in a small periodic cell. A guest is kept to its named sort of site, in the bulk too, though it may prefer another. In our tests on 6 cases in conducting compounds, twice the area moved the lowest segregation energy by 0.03 eV on average (3% of the mean size, and at most 0.05 eV), and the change in the work of separation by 0.02 eV on average (2% of the mean size, and at most 0.03 eV). Harder searches on other potentials found a form over 0.05 eV lower, in the bulk or at the boundary, in 1 of 20 random cases, and on the faces in 1 of 20. The wider cells were of NiAl, RuAl and TiN, the searches were in those, ZrN and TaN, and neither had a silicide or an antisite. An added guest in a conducting compound has many forms. Too few measurements could be compared to pass or fail our changes to cohesion in conducting compounds. r²SCAN had the right sign for 0 of 2 guests that mechanical tests find to strengthen NiAl's boundaries, or for 2 of 2 with the guest left where the cut finds it. No other compound was checked."], "members": [{"member": "H as an interstitial", "r²SCAN": -0.39, "PBEsol": -0.37, "RPBE": -0.41}, {"member": "B as an interstitial", "r²SCAN": 0.09, "PBEsol": 0.19, "RPBE": 0.13}, {"member": "C as an interstitial", "r²SCAN": -0.32, "PBEsol": -0.28, "RPBE": -0.27}, {"member": "N as an interstitial", "r²SCAN": -0.28, "PBEsol": -0.34, "RPBE": -0.33}, {"member": "O as an interstitial", "r²SCAN": -0.36, "PBEsol": -0.4, "RPBE": -0.48}, {"member": "F as an interstitial", "r²SCAN": -1.58, "PBEsol": -1.67, "RPBE": -1.68}], "agreement": {"margin": 0.05, "all methods": {"on_each_member's_sign": {"agree": 6, "disagree": 0}, "on_each_pair's_order": {"agree": 11, "disagree": 0, "too_close_to_tell": 4}}, "PBEsol against r²SCAN": {"on_each_member's_sign": {"agree": 6, "disagree": 0}, "on_each_pair's_order": {"agree": 11, "disagree": 0, "too_close_to_tell": 4}, "mean_difference": -0.005, "mean_absolute_difference_as_percent_of_the_mean_size": 11.6, "mean_absolute_difference_in_changes_between_members_as_percent_of_their_mean_size": 15.0}, "RPBE against r²SCAN": {"on_each_member's_sign": {"agree": 6, "disagree": 0}, "on_each_pair's_order": {"agree": 12, "disagree": 0, "too_close_to_tell": 3}, "mean_difference": -0.0333, "mean_absolute_difference_as_percent_of_the_mean_size": 12.6, "mean_absolute_difference_in_changes_between_members_as_percent_of_their_mean_size": 14.9}}}]}